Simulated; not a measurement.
{"formula": "Al4GeO8", "space_group": "C2/m", "property": "point defect", "of": {"defect": "interstitial Ge"}, "method": {"name": "r²SCAN supercell at one k-point, searched from several starting structures in PBEsol, corrected for its size, and set against HSE06's band edges", "program": "VASP 6.6.1, with our DFT code for the band edges and the permittivity, and pydefect 0.10.1 for the correction"}, "notes": ["Charges from +4 to 0 were calculated, in a supercell of 104 atoms whose images lie 10.8 Å apart. There, at one mean-value k-point, away from Γ, VASP relaxed 19 defect structures with PBEsol, and then, with r²SCAN, the best at each charge that the defect held. A relaxation stops, often at its first step in the second functional, once it is predicted to gain under 4 meV more in the first or 8 meV in the second, and that gain is counted. One that runs out of steps may have up to 50 meV left. The size correction (after Kumagai and Oba) uses a static permittivity of 7.5 to 9.0 by axis.", "The remaining notes are on the crystal's structure and ground state.", "The gap in r²SCAN is typically 20 to 30% too narrow, by our tests."], "caution": "Some of these results are doubtful; see the notes after them.", "structure": {"cell": {"a": 11.731, "b": 2.911, "c": 9.144, "beta": 124.61}, "sites": [["Al", "4i", 0.2396, 0, 0.6357], ["Al", "4i", 0.4622, 0, 0.2856], ["Ge", "2a", 0, 0, 0], ["O", "4i", 0.1072, 0, 0.69], ["O", "4i", 0.1651, 0, 0.2205], ["O", "4i", 0.3557, 0, 0.5403], ["O", "4i", 0.4386, 0, 0.0773]], "relaxed_in": "r²SCAN", "starting_structure": "a calculated one, made by putting other elements into a structure from the Materials Project or the Crystallography Open Database and relaxing it with the learned potential PET-OMat"}, "values": {"host_band_gap_eV": 5.95, "stable_charges": [4, 2, 0], "further_charges_may_be_stable": true, "transition_levels": [{"charges": "+4/+2", "above_valence_band_eV": 1.53, "below_conduction_band_eV": 4.42}, {"charges": "+2/0", "above_valence_band_eV": 3.94, "below_conduction_band_eV": 2.0}], "formation_energy_with_fermi_level_at_valence_band_top_eV": {"+4": -6.01, "+3": -3.96, "+2": -2.95, "+1": 1.32, "0": 4.94}, "formation_energy_with_fermi_level_in_mid_gap_eV": 3.0, "growth_for_these_energies": {"favours_the_defect": "most", "chemical_potentials_from_elements_at_0_K_eV": {"Ge": 0.0}, "in_equilibrium_with": ["the phases into which the crystal would decompose, in its place", "elemental Ge"]}, "opposite_growth": {"chemical_potentials_from_elements_at_0_K_eV": {"Ge": -3.35}, "in_equilibrium_with": ["the phases into which the crystal would decompose, in its place", "O₂ gas at 1000 K and 1 bar", "solid Al₂O₃ from the Materials Project", "solid Al₂GeO₅ (structure by analogy)"], "adds_to_formation_energy_eV": 3.35}, "capture_of_a_carrier": {"charge_before": 0, "captures": "hole", "zero_phonon_line_eV": 3.61, "relaxation_energy_eV": 1.46, "mean_phonon_energy_meV": 60, "huang_rhys_factor": 24.2, "classical_barrier_to_nonradiative_capture_eV": 0.8, "emission_peak_if_radiative_eV": 2.16, "emission_width_at_300_K_eV": 0.77}}, "ground_state": {"method": "r²SCAN", "program": "our DFT code", "energy_above_hull_meV_per_atom": 16, "magnetic_order": "none"}, "notes_on_the_results": {"notes": ["Aligned by the mean electrostatic potential, HSE06's valence-band top lies 0.92 eV below r²SCAN's, and its conduction-band bottom 0.23 eV above r²SCAN's, whose gap is 4.79 eV with the supercell's settings. Unless it is said below, a deep level stays put while those edges move, so its depth changes by that edge's shift.", "The level (+4/+2) takes more than one electron at once (negative U), and there the charge +3 lies 0.52 eV higher. The level (+2/0) takes more than one electron at once (negative U), and there the charge +1 lies 0.33 eV higher.", "At a charge of +2, it has 4 O at 2.07 to 2.49 Å. At a charge of +4, it has 6 O at 1.80 to 2.17 Å, and 2 Al atoms have moved 1.8 Å away from it. At a charge of 0, it has 3 O at 1.95 to 2.16 Å and 1 Ge at 2.37 Å.", "These energies put the crystal 16 meV per atom above its competing phases of other formulas, which is within the functional's error, so it is taken as level with them, which narrows the chemical potentials' range or fixes them.", "At a charge of 0 the defect can capture a hole from the valence-band top, which frees 3.61 eV. The atoms then move, by 3.7 amu^½ Å in mass-weighted distance, and give 1.46 eV to phonons, so the emission peaks at 2.16 eV. Of that relaxation, 0.38 eV is the correction for the cell's size, mostly for the ions' polarisation beyond it. The motion and its forces are only those within the cell. By the forces that set off that motion, the phonons' mean energy is 60 meV, and so the Huang–Rhys factor is 24. That makes the band 0.70 eV wide at half its height in the cold, and 0.77 eV at 300 K. The two states' parabolas cross 0.80 eV up, which is the classical barrier to capture without light. Any error in HSE06's gap passes into these energies. This capture is at the level (+1/0), 3.61 eV above the valence-band top and 2.33 eV below the conduction-band bottom. That isn't among the levels above, since the state at a charge of +1 misses being stable by 0.33 eV where it comes nearest. In that state, with one unpaired electron and 43% of the atoms' spin on one Ge, it has 3 O at 1.92 to 2.03 Å. Stiff modes rule the phonons' mean energy, so the Huang–Rhys factor is a lower bound. The hole is taken from its band's edge, though by this method it first traps itself in this crystal, by 0.87 eV, which would lower the zero-phonon line by as much. In our tests in GaN, this method's emission peaks were 0.15 to 0.9 eV too low.", "No run was made at a negative charge, since the search stops where PBEsol shows no level of the defect's own for more electrons, so such a state isn't ruled out.", "O₂ is taken as no richer than at 1000 K and 1 bar, and all else is at 0 K. With the Fermi level less than 1.50 eV above the valence-band top its energy is below zero, so it would form until it had pushed the Fermi level back.", "The size correction reaches 3.5 eV, so the energy at a charge of +4 and +3 is less sure. Each charge's spin was chosen at a k-point that splits degenerate levels, and in PBEsol unless another came close there, so a higher one may be the true one. Only its likeliest places were calculated, so a lower one may have been missed. Only the nearest neighbours are listed, so longer bonds may be left out. HSE06 often makes so wide a gap too narrow, by a few tenths of an eV or, in the widest, by over 2 eV, so levels may lie further from one edge or both than is given, and one just inside the true gap may be missed. The edges' error also passes into the formation energies of charged states, and of those with a shallow or localised carrier."], "on_the_method": {"known_error": "This sort of defect wasn't checked systematically, but donors' levels deeper than 0.1 eV were 0.4 eV from measured ones on average, and anion vacancies' 0.6 eV; formation energies were 0.5 eV off for Schottky and Frenkel pairs, nearly all in halides, and a like calculation of neutral oxygen vacancies was 0.8 eV off."}}, "run_times": {"this_property": ["Our DFT code, r²SCAN single point (13 atoms, 80 k-points): 5 s on 4 vCPUs (Intel Xeon).", "Our DFT code, HSE06 single point with band energies (13 atoms, 48 k-points, bands at 1 k-point): 23 s on 16 vCPUs (Intel Xeon).", "Our DFT code, r²SCAN single point with band energies (13 atoms, 144 k-points, bands at 4 k-points): 9 s on 4 vCPUs (Intel Xeon Platinum 8488C).", "Our DFT code, r²SCAN DFPT Γ-point phonons, permittivity and Born charges with their ground state (13 atoms, 80 k-points, further k-points of its own for the field's response): 13 s on 16 vCPUs (AMD EPYC).", "pydefect, finite-size charge corrections, 20 runs: 1 to 4 s each on 4 vCPUs, summing to 44 s.", "Its runs, timed or not, include those on the perfect crystal, and any on an element, but not those behind its hull of competing phases."]}}